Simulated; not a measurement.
{"formula": "CeB4", "space_group": "P4/mbm", "property": "a calculation that gave no result", "of": {"calculation": "the spins' linear response", "settings": {"transition": "Curie", "functional": "r2SCAN"}}, "method": {"name": "the spins' linear response, for the crystal as relaxed in r²SCAN", "program": "dft"}, "notes": ["The remaining notes are on the crystal's structure and ground state.", "r²SCAN leaves the 4f electron of trivalent Ce at the Fermi level, which can make an insulator a metal. A partly filled 4f shell has several states in r²SCAN, and a calculation can end in one that is up to 0.1 eV per atom above the lowest."], "caution": "The crystal's structure or ground state is in some doubt; see the notes after the results.", "structure": {"cell": {"a": 7.178, "c": 4.076}, "sites": [["Ce", "4g", 0.1866, 0.6866, 0], ["B", "4e", 0, 0, 0.2021], ["B", "4h", 0.4116, 0.9116, 0.5], ["B", "8j", 0.0386, 0.1756, 0.5]], "relaxed_in": "r²SCAN", "starting_structure": "a measured one from the Crystallography Open Database"}, "ground_state": {"method": "r²SCAN", "program": "dft", "energy_above_hull_meV_per_atom": 0, "magnetic_order": "ferromagnetic", "kind_of_order_is_decided_in_this_method": false}, "notes_on_the_results": {"notes": ["The calculation in r²SCAN gave no ordering temperature. In this calculation the moments die, so there is nothing to couple.", "The remaining notes are on the crystal's structure and ground state.", "The magnetic order is undecided, since the lowest states are too close to rank with confidence. DFT often gives a metal weak moments that the real one lacks, so this one's may not be real."]}, "run_times": {"this_calculation": ["r²SCAN single point (20 atoms, 72 k-points, spin-polarised, light settings): 38 s on 4 vCPUs (AMD EPYC)."]}}